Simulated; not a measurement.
{"material": "amorphous B₂O₃ on GaSb", "family": "amorphous insulators on silicon, germanium and other cubic channels", "design": {"channel": "GaSb", "host": "B", "guest": "B", "share": 0.3, "nitrogen": 0}, "what": "one periodic stack of amorphous B₂O₃ and GaSb(001), with two interfaces", "formula": "Ga48B80O132Sb40", "method": "A stack is periodic, with two abrupt interfaces on GaSb(001), and has no native oxide, interlayer, hydrogen or fixed charge. Both of the channel's faces end in Ga. The insulator has just enough extra anions to take the electrons of the faces' cut bonds. The insulator was melted and quenched between the faces by the learned potential PET-MAD, with every mass set to 25 u, under restraints that keep the channel whole, its back bonds free of anions, the anions apart and the film unpolarised. Then r²SCAN relaxed it for up to about eight steps at one k-point, with the channel's inner planes held, and lined up the two sides by the potentials at their atoms. The insulator's edges are medians over 6 cells of the glass alone, which PET-MAD quenched and r²SCAN relaxed. They are from PBE0 with 1/ε∞ of exact exchange, in one snapshot of PET-MAD's zero-point and 300 K vibrations. The channel's edges are HSE06's at r²SCAN's lattice, with the valence edge raised as spin–orbit coupling raises r²SCAN's. The code is our DFT code, but for the channel's lattice and spin–orbit shift and the glass's ε∞, which are VASP's.", "check_against_measurements": {"summary": "This method failed its check, against internal photoemission from one group on 12 channels and photoemission from seven groups on silicon. Between channels, a change in the insulator's conduction edge over the channel's valence edge was 0.68 eV off (root mean square), where 0.5 was allowed and predicting no change gives 0.70. A change of insulator was 0.69 eV off for electrons, against 0.64, and 0.87 for holes, against 0.92. Without silica, both were about twice as far off as predicting no change. Against internal photoemission, the conduction edges of insulators other than silica lay 0.5 eV too low on silicon, on average, and 0.5 eV too high on germanium. Barriers for holes were 0.7 eV too high on average, and Al₂O₃'s and HfO₂'s on silicon 0.9 to 2.3 eV too high. Nine of the alloy channels weren't compared, SiGe among them. The channel's gap, which the barrier for electrons subtracts, is unchecked, as are the density, the permittivity and the bonds.", "properties": {}}, "caveats": ["The potential feels no long-range field, and it sets where the ions near the interface end up, and so the interface's dipole. Melting eight pairs again in r²SCAN moved their mean barriers by up to 0.7 eV, and the standard errors leave that out.", "A stack has a gap if r²SCAN gives it over 0.3 eV at its one k-point. The others are averaged in, and the mean is unsound if they are the majority.", "By our own rule, a cell is partly crystallised if its cations' strongest Bragg peak is over half a perfect crystal's. Glassy ones have 0.15 to 0.4 of it, and some lie between.", "The hybrid's gaps of these glasses can miss those of real films by about 2 eV either way. Silica's is 9.9 eV against a measured 8.9 (Afanas'ev and Stesmans, 2000)."], "this_stack": {"electron_barrier_ev": 4.043, "hole_barrier_ev": 5.825, "r2scan_gap_at_one_k_point_ev": 1.142}, "mean_of_all_stacks": {"electron_barrier_ev": 4.149, "hole_barrier_ev": 5.718, "percent_with_a_gap": 80.0}, "partly_crystallised": false, "strongest_bragg_peak_of_the_cations": 0.111, "mean_atom_of_the_channel_faces": {"bonds_to_insulator_anions": 1.812, "bonds_to_insulator_cations": 0.062, "bonds_along_the_face": 0.0, "share_with_under_four_bonds": 0.188}, "largest_force_left_ev_angstrom": 0.081, "quench_ps": 13.8, "structure_from_learned_potential": {"lattice_angstrom": [[12.272, 0.0, 0.0], [0.0, 12.272, 0.0], [0.0, 0.0, 37.405]], "sites_fractional": [["Ga", 0.005, 0.0162, 0.4135], ["Ga", 0.2792, 0.2748, 0.4126], ["Ga", 0.0056, 0.4908, 0.4077], ["Ga", 0.2796, 0.7711, 0.4017], ["Ga", 0.5165, 0.0275, 0.4135], ["Ga", 0.709, 0.2243, 0.4103], ["Ga", 0.4917, 0.442, 0.4114], ["Ga", 0.7219, 0.731, 0.4074], ["Sb", 0.1289, 0.3671, 0.3686], ["Sb", 0.3733, 0.1252, 0.3706], ["Sb", 0.1214, 0.8801, 0.3705], ["Sb", 0.3892, 0.6138, 0.3716], ["Sb", 0.6262, 0.3662, 0.3643], ["Sb", 0.8702, 0.1273, 0.3722], ["Sb", 0.6194, 0.8811, 0.3701], ["Sb", 0.8762, 0.6242, 0.3714], ["Ga", 0.9953, 0.2477, 0.3292], ["Ga", 0.2499, 0.0011, 0.3289], ["Ga", 0.0022, 0.7512, 0.3289], ["Ga", 0.2517, 0.503, 0.3296], ["Ga", 0.4939, 0.2441, 0.327], ["Ga", 0.7522, 0.0004, 0.3295], ["Ga", 0.4986, 0.7483, 0.3291], ["Ga", 0.7514, 0.501, 0.3279], ["Sb", 0.125, 0.125, 0.2871], ["Sb", 0.375, 0.375, 0.2871], ["Sb", 0.125, 0.625, 0.2871], ["Sb", 0.375, 0.875, 0.2871], ["Sb", 0.625, 0.125, 0.2871], ["Sb", 0.875, 0.375, 0.2871], ["Sb", 0.625, 0.625, 0.2871], ["Sb", 0.875, 0.875, 0.2871], ["Ga", 0.0, 0.0, 0.2461], ["Ga", 0.25, 0.25, 0.2461], ["Ga", 0.0, 0.5, 0.2461], ["Ga", 0.25, 0.75, 0.2461], ["Ga", 0.5, 0.0, 0.2461], ["Ga", 0.75, 0.25, 0.2461], ["Ga", 0.5, 0.5, 0.2461], ["Ga", 0.75, 0.75, 0.2461], ["Sb", 0.125, 0.375, 0.2051], ["Sb", 0.375, 0.125, 0.2051], ["Sb", 0.125, 0.875, 0.2051], ["Sb", 0.375, 0.625, 0.2051], ["Sb", 0.625, 0.375, 0.2051], ["Sb", 0.875, 0.125, 0.2051], ["Sb", 0.625, 0.875, 0.2051], ["Sb", 0.875, 0.625, 0.2051], ["Ga", 0.0, 0.25, 0.164], ["Ga", 0.25, 0.0, 0.164], ["Ga", 0.0, 0.75, 0.164], ["Ga", 0.25, 0.5, 0.164], ["Ga", 0.5, 0.25, 0.164], ["Ga", 0.75, 0.0, 0.164], ["Ga", 0.5, 0.75, 0.164], ["Ga", 0.75, 0.5, 0.164], ["Sb", 0.125, 0.125, 0.123], ["Sb", 0.375, 0.375, 0.123], ["Sb", 0.125, 0.625, 0.123], ["Sb", 0.375, 0.875, 0.123], ["Sb", 0.625, 0.125, 0.123], ["Sb", 0.875, 0.375, 0.123], ["Sb", 0.625, 0.625, 0.123], ["Sb", 0.875, 0.875, 0.123], ["Ga", 0.9985, 0.0003, 0.0811], ["Ga", 0.2531, 0.2472, 0.0817], ["Ga", 0.0042, 0.4952, 0.0831], ["Ga", 0.2499, 0.7523, 0.0822], ["Ga", 0.5041, 0.9971, 0.0827], ["Ga", 0.7458, 0.2543, 0.0834], ["Ga", 0.5053, 0.4973, 0.0811], ["Ga", 0.7511, 0.7503, 0.0809], ["Sb", 0.1252, 0.3708, 0.0416], ["Sb", 0.389, 0.1292, 0.0423], ["Sb", 0.1339, 0.8847, 0.0391], ["Sb", 0.3748, 0.6231, 0.0435], ["Sb", 0.641, 0.3816, 0.038], ["Sb", 0.8647, 0.127, 0.0443], ["Sb", 0.634, 0.8836, 0.0406], ["Sb", 0.8849, 0.621, 0.0413], ["Ga", 0.9823, 0.2556, 0.0047], ["Ga", 0.2836, 0.9939, 0.0003], ["Ga", 0.0539, 0.7083, 0.0093], ["Ga", 0.2315, 0.5174, 0.0032], ["Ga", 0.5391, 0.2298, 0.0006], ["Ga", 0.7264, 0.0391, 0.9977], ["Ga", 0.4864, 0.769, 0.008], ["Ga", 0.801, 0.4739, 0.9972], ["O", 0.0005, 0.642, 0.6706], ["B", 0.4458, 0.2607, 0.5604], ["B", 0.4847, 0.3573, 0.9266], ["O", 0.5823, 0.51, 0.5466], ["B", 0.1164, 0.74, 0.4823], ["B", 0.0983, 0.4351, 0.5327], ["B", 0.3989, 0.8535, 0.8892], ["B", 0.6709, 0.369, 0.8396], ["O", 0.8407, 0.0003, 0.7745], ["O", 0.2782, 0.2509, 0.9773], ["O", 0.9443, 0.4085, 0.5874], ["O", 0.5713, 0.4248, 0.9248], ["O", 0.6925, 0.3974, 0.8056], ["B", 0.9303, 0.7265, 0.7465], ["O", 0.6578, 0.6247, 0.6495], ["B", 0.8598, 0.0997, 0.6645], ["O", 0.2218, 0.0833, 0.8461], ["O", 0.8016, 0.1869, 0.652], ["O", 0.1466, 0.9082, 0.8479], ["O", 0.1885, 0.9879, 0.7917], ["O", 0.8496, 0.6511, 0.7516], ["O", 0.1115, 0.4443, 0.8782], ["O", 0.0602, 0.514, 0.6259], ["O", 0.2343, 0.4594, 0.8282], ["B", 0.2858, 0.5966, 0.7429], ["O", 0.7691, 0.8993, 0.7264], ["O", 0.6355, 0.8411, 0.8326], ["O", 0.7737, 0.7303, 0.5305], ["O", 0.0601, 0.229, 0.7102], ["O", 0.6767, 0.7398, 0.747], ["O", 0.7546, 0.3208, 0.6946], ["B", 0.8848, 0.7489, 0.6124], ["O", 0.149, 0.7745, 0.8924], ["B", 0.3832, 0.2297, 0.6562], ["O", 0.7948, 0.1231, 0.8198], ["O", 0.1038, 0.112, 0.4299], ["B", 0.6941, 0.8185, 0.7213], ["B", 0.5935, 0.6789, 0.6247], ["B", 0.2388, 0.7803, 0.5335], ["B", 0.4181, 0.8602, 0.4609], ["O", 0.7603, 0.724, 0.4669], ["B", 0.8442, 0.9085, 0.7537], ["O", 0.4715, 0.9518, 0.4518], ["O", 0.2056, 0.9441, 0.6743], ["O", 0.7973, 0.9605, 0.9647], ["B", 0.362, 0.7564, 0.7713], ["B", 0.4572, 0.6502, 0.8193], ["O", 0.3984, 0.5477, 0.5668], ["O", 0.6341, 0.0837, 0.8507], ["O", 0.9711, 0.4502, 0.924], ["B", 0.1088, 0.2287, 0.5204], ["O", 0.3463, 0.7824, 0.5415], ["O", 0.0737, 0.5269, 0.5134], ["B", 0.7121, 0.1615, 0.8396], ["B", 0.9334, 0.3581, 0.9395], ["B", 0.2484, 0.9244, 0.7694], ["B", 0.6236, 0.294, 0.5283], ["O", 0.4912, 0.759, 0.9589], ["O", 0.4442, 0.1614, 0.5745], ["B", 0.3997, 0.2911, 0.7163], ["B", 0.8586, 0.9706, 0.9349], ["O", 0.6736, 0.5696, 0.4928], ["O", 0.4165, 0.3331, 0.8997], ["B", 0.8008, 0.2935, 0.6631], ["O", 0.6938, 0.5742, 0.7786], ["O", 0.6317, 0.8123, 0.6915], ["B", 0.9968, 0.5992, 0.6371], ["O", 0.655, 0.0385, 0.5921], ["B", 0.5446, 0.0944, 0.8688], ["O", 0.4791, 0.0322, 0.6196], ["O", 0.5152, 0.2914, 0.5338], ["O", 0.8187, 0.9987, 0.5593], ["O", 0.7075, 0.5117, 0.6968], ["B", 0.1434, 0.9339, 0.6449], ["O", 0.6976, 0.2213, 0.5394], ["O", 0.9209, 0.1074, 0.6949], ["O", 0.9056, 0.0678, 0.9238], ["B", 0.2051, 0.8415, 0.8692], ["O", 0.6771, 0.8755, 0.5583], ["O", 0.8726, 0.8815, 0.9133], ["O", 0.0574, 0.507, 0.7122], ["B", 0.8143, 0.7896, 0.9051], ["O", 0.9, 0.3656, 0.9762], ["O", 0.003, 0.0342, 0.5611], ["O", 0.8463, 0.3731, 0.6417], ["O", 0.0794, 0.8415, 0.4729], ["B", 0.0246, 0.1231, 0.7067], ["B", 0.2989, 0.2223, 0.7688], ["O", 0.5637, 0.4595, 0.657], ["O", 0.929, 0.934, 0.4455], ["O", 0.8016, 0.7054, 0.929], ["B", 0.0475, 0.4991, 0.9026], ["O", 0.2434, 0.5534, 0.7123], ["B", 0.3435, 0.3384, 0.9701], ["O", 0.1071, 0.3388, 0.5154], ["O", 0.2467, 0.0654, 0.9601], ["O", 0.6957, 0.2648, 0.8511], ["O", 0.2023, 0.7235, 0.5042], ["B", 0.8994, 0.0739, 0.56], ["O", 0.9341, 0.8297, 0.6313], ["O", 0.4732, 0.3703, 0.7059], ["O", 0.5202, 0.6872, 0.8466], ["O", 0.1957, 0.2145, 0.7553], ["O", 0.0908, 0.1601, 0.492], ["O", 0.9223, 0.8315, 0.7591], ["B", 0.5228, 0.6056, 0.5607], ["B", 0.5876, 0.0071, 0.6195], ["O", 0.4601, 0.1029, 0.886], ["O", 0.0889, 0.0378, 0.7165], ["O", 0.5121, 0.6856, 0.5347], ["B", 0.1843, 0.5024, 0.857], ["O", 0.2759, 0.2005, 0.9163], ["O", 0.2029, 0.6108, 0.8648], ["O", 0.5569, 0.6297, 0.5952], ["O", 0.0098, 0.1574, 0.9692], ["B", 0.5535, 0.7922, 0.8518], ["O", 0.5726, 0.7864, 0.6315], ["O", 0.8545, 0.0045, 0.645], ["B", 0.1403, 0.1687, 0.4588], ["O", 0.3283, 0.8219, 0.4428], ["B", 0.0532, 0.5469, 0.4782], ["O", 0.7685, 0.7814, 0.872], ["O", 0.748, 0.5479, 0.9607], ["B", 0.1062, 0.0781, 0.5619], ["B", 0.1783, 0.9039, 0.5819], ["O", 0.181, 0.8737, 0.6167], ["O", 0.3165, 0.4428, 0.971], ["O", 0.3826, 0.2745, 0.7515], ["O", 0.8067, 0.9319, 0.833], ["B", 0.9701, 0.8668, 0.4702], ["O", 0.7936, 0.769, 0.5928], ["B", 0.6834, 0.6383, 0.4651], ["O", 0.4607, 0.3052, 0.6462], ["O", 0.3153, 0.7032, 0.743], ["B", 0.4204, 0.1176, 0.6076], ["B", 0.9416, 0.9377, 0.6395], ["O", 0.3743, 0.3436, 0.5724], ["O", 0.3231, 0.8531, 0.7837], ["O", 0.1405, 0.6199, 0.9852], ["O", 0.3717, 0.8749, 0.924], ["O", 0.9271, 0.2601, 0.923], ["B", 0.651, 0.3675, 0.4648], ["B", 0.2818, 0.1698, 0.8343], ["O", 0.3449, 0.1612, 0.6306], ["O", 0.0129, 0.4715, 0.4551], ["B", 0.7395, 0.4168, 0.7129], ["B", 0.0419, 0.4587, 0.5946], ["B", 0.7147, 0.465, 0.7777], ["B", 0.3095, 0.5179, 0.808], ["O", 0.2439, 0.934, 0.7336], ["B", 0.4152, 0.838, 0.9546], ["O", 0.2287, 0.2344, 0.4558], ["O", 0.0577, 0.6099, 0.9067], ["O", 0.6378, 0.6297, 0.4323], ["O", 0.6158, 0.1254, 0.4272], ["O", 0.0681, 0.6519, 0.4654], ["B", 0.633, 0.4967, 0.5159], ["O", 0.8794, 0.1836, 0.5601], ["B", 0.9472, 0.1589, 0.9392], ["B", 0.1481, 0.2704, 0.7278], ["B", 0.6123, 0.8521, 0.6582], ["O", 0.0427, 0.9828, 0.6439], ["B", 0.8124, 0.7617, 0.4982], ["B", 0.3869, 0.4476, 0.5692], ["O", 0.4582, 0.8014, 0.4893], ["O", 0.3167, 0.8391, 0.8654], ["B", 0.643, 0.5313, 0.6676], ["O", 0.7321, 0.3115, 0.4507], ["O", 0.7741, 0.3253, 0.5851], ["O", 0.6216, 0.4372, 0.863], ["B", 0.4371, 0.7555, 0.5216], ["B", 0.75, 0.7907, 0.5602], ["O", 0.4561, 0.3116, 0.9612], ["O", 0.9261, 0.6454, 0.613], ["O", 0.7559, 0.4122, 0.7485], ["B", 0.5009, 0.3795, 0.6705], ["O", 0.3776, 0.879, 0.9879], ["B", 0.7854, 0.2424, 0.5615], ["O", 0.2855, 0.5317, 0.7729], ["B", 0.7395, 0.6562, 0.7585], ["B", 0.8576, 0.3689, 0.6055], ["O", 0.3546, 0.3993, 0.417], ["O", 0.4473, 0.711, 0.7891], ["B", 0.1371, 0.666, 0.8884], ["B", 0.1631, 0.4745, 0.7142], ["O", 0.1888, 0.0131, 0.5733], ["B", 0.0283, 0.6125, 0.7043], ["O", 0.1653, 0.8282, 0.5556], ["O", 0.6269, 0.9589, 0.6498], ["B", 0.7385, 0.854, 0.8458], ["O", 0.4013, 0.5547, 0.8245], ["B", 0.7451, 0.6081, 0.9306], ["B", 0.716, 0.9735, 0.5705], ["B", 0.1768, 0.9753, 0.7083], ["O", 0.3098, 0.2524, 0.8566], ["O", 0.3233, 0.1755, 0.8005], ["O", 0.6608, 0.3841, 0.5062], ["O", 0.6863, 0.5687, 0.9021], ["O", 0.0232, 0.6928, 0.73], ["O", 0.505, 0.8526, 0.8783], ["O", 0.1273, 0.1845, 0.5533], ["B", 0.1882, 0.9929, 0.828], ["O", 0.3507, 0.224, 0.6911], ["O", 0.1196, 0.4509, 0.5688], ["B", 0.3362, 0.2554, 0.8917], ["O", 0.1918, 0.3691, 0.7185], ["B", 0.2673, 0.1684, 0.9509], ["B", 0.8125, 0.016, 0.8091], ["O", 0.5589, 0.4131, 0.4542], ["O", 0.9035, 0.8212, 0.4959], ["B", 0.6261, 0.4768, 0.8967], ["O", 0.6272, 0.1332, 0.9799]]}, "structure_after_r2scan": {"lattice_angstrom": [[12.272, 0.0, 0.0], [0.0, 12.272, 0.0], [0.0, 0.0, 37.405]], "sites_fractional": [["Ga", 0.0059, 0.0159, 0.4131], ["Ga", 0.2779, 0.2718, 0.4108], ["Ga", 0.0028, 0.4892, 0.4031], ["Ga", 0.2793, 0.773, 0.4015], ["Ga", 0.5235, 0.0183, 0.4133], ["Ga", 0.7075, 0.2231, 0.4088], ["Ga", 0.484, 0.4495, 0.4057], ["Ga", 0.7208, 0.7257, 0.4031], ["Sb", 0.1293, 0.363, 0.3672], ["Sb", 0.3758, 0.1194, 0.3722], ["Sb", 0.1208, 0.8801, 0.3708], ["Sb", 0.3867, 0.6179, 0.3703], ["Sb", 0.6249, 0.3638, 0.3627], ["Sb", 0.8711, 0.1278, 0.3725], ["Sb", 0.6225, 0.88, 0.3684], ["Sb", 0.8758, 0.6238, 0.3685], ["Ga", 0.9934, 0.2462, 0.3283], ["Ga", 0.2506, 0.0013, 0.3291], ["Ga", 0.0035, 0.7529, 0.3279], ["Ga", 0.2505, 0.5021, 0.3289], ["Ga", 0.4912, 0.2401, 0.3269], ["Ga", 0.7549, 0.0023, 0.3288], ["Ga", 0.4994, 0.7495, 0.3279], ["Ga", 0.7492, 0.4983, 0.3268], ["Sb", 0.125, 0.125, 0.2871], ["Sb", 0.375, 0.375, 0.2871], ["Sb", 0.125, 0.625, 0.2871], ["Sb", 0.375, 0.875, 0.2871], ["Sb", 0.625, 0.125, 0.2871], ["Sb", 0.875, 0.375, 0.2871], ["Sb", 0.625, 0.625, 0.2871], ["Sb", 0.875, 0.875, 0.2871], ["Ga", 0.0, 0.0, 0.2461], ["Ga", 0.25, 0.25, 0.2461], ["Ga", 0.0, 0.5, 0.2461], ["Ga", 0.25, 0.75, 0.2461], ["Ga", 0.5, 0.0, 0.2461], ["Ga", 0.75, 0.25, 0.2461], ["Ga", 0.5, 0.5, 0.2461], ["Ga", 0.75, 0.75, 0.2461], ["Sb", 0.125, 0.375, 0.2051], ["Sb", 0.375, 0.125, 0.2051], ["Sb", 0.125, 0.875, 0.2051], ["Sb", 0.375, 0.625, 0.2051], ["Sb", 0.625, 0.375, 0.2051], ["Sb", 0.875, 0.125, 0.2051], ["Sb", 0.625, 0.875, 0.2051], ["Sb", 0.875, 0.625, 0.2051], ["Ga", 0.0, 0.25, 0.164], ["Ga", 0.25, 0.0, 0.164], ["Ga", 0.0, 0.75, 0.164], ["Ga", 0.25, 0.5, 0.164], ["Ga", 0.5, 0.25, 0.164], ["Ga", 0.75, 0.0, 0.164], ["Ga", 0.5, 0.75, 0.164], ["Ga", 0.75, 0.5, 0.164], ["Sb", 0.125, 0.125, 0.123], ["Sb", 0.375, 0.375, 0.123], ["Sb", 0.125, 0.625, 0.123], ["Sb", 0.375, 0.875, 0.123], ["Sb", 0.625, 0.125, 0.123], ["Sb", 0.875, 0.375, 0.123], ["Sb", 0.625, 0.625, 0.123], ["Sb", 0.875, 0.875, 0.123], ["Ga", 0.9994, 0.9994, 0.0815], ["Ga", 0.2508, 0.2492, 0.0809], ["Ga", 0.0046, 0.4948, 0.0827], ["Ga", 0.2483, 0.7546, 0.0817], ["Ga", 0.502, 0.9979, 0.0824], ["Ga", 0.7447, 0.2557, 0.084], ["Ga", 0.5006, 0.5013, 0.0816], ["Ga", 0.7507, 0.7509, 0.0809], ["Sb", 0.122, 0.3707, 0.0392], ["Sb", 0.3852, 0.1286, 0.0409], ["Sb", 0.1317, 0.8862, 0.0373], ["Sb", 0.3722, 0.6258, 0.042], ["Sb", 0.6326, 0.3815, 0.0399], ["Sb", 0.863, 0.1257, 0.0455], ["Sb", 0.63, 0.882, 0.0398], ["Sb", 0.8844, 0.6224, 0.0414], ["Ga", 0.9704, 0.2569, 0.0042], ["Ga", 0.2782, 0.9981, 0.9975], ["Ga", 0.0531, 0.7072, 0.0086], ["Ga", 0.2312, 0.5185, 0.0016], ["Ga", 0.5378, 0.2287, 0.0016], ["Ga", 0.7233, 0.0388, 0.0001], ["Ga", 0.4825, 0.7713, 0.0054], ["Ga", 0.7834, 0.4811, 0.0003], ["O", 0.9375, 0.6381, 0.6674], ["B", 0.3972, 0.2592, 0.5506], ["B", 0.4967, 0.3471, 0.9259], ["O", 0.5403, 0.5159, 0.5371], ["B", 0.107, 0.7443, 0.4808], ["B", 0.0668, 0.4445, 0.5288], ["B", 0.3552, 0.8332, 0.8883], ["B", 0.6449, 0.3429, 0.8396], ["O", 0.7632, 0.9659, 0.7712], ["O", 0.279, 0.2541, 0.9725], ["O", 0.8926, 0.4311, 0.5806], ["O", 0.5881, 0.4081, 0.9235], ["O", 0.6351, 0.3591, 0.8039], ["B", 0.8602, 0.6934, 0.7456], ["O", 0.6348, 0.6085, 0.6509], ["B", 0.8445, 0.0989, 0.6556], ["O", 0.2211, 0.0897, 0.8423], ["O", 0.799, 0.1923, 0.6427], ["O", 0.1209, 0.9263, 0.8436], ["O", 0.1696, 0.0041, 0.7878], ["O", 0.7791, 0.6193, 0.7508], ["O", 0.0523, 0.4479, 0.8791], ["O", 0.0119, 0.5213, 0.6216], ["O", 0.1768, 0.4448, 0.8301], ["B", 0.2231, 0.5861, 0.7466], ["O", 0.7, 0.8547, 0.7248], ["O", 0.5944, 0.8078, 0.8317], ["O", 0.7389, 0.7526, 0.5258], ["O", 0.0386, 0.2138, 0.6965], ["O", 0.6013, 0.6904, 0.7379], ["O", 0.7493, 0.3036, 0.6913], ["B", 0.8632, 0.7663, 0.6042], ["O", 0.0886, 0.7812, 0.8829], ["B", 0.3465, 0.2284, 0.6453], ["O", 0.7256, 0.0945, 0.8158], ["O", 0.1076, 0.1089, 0.4299], ["B", 0.6219, 0.7798, 0.7166], ["B", 0.5828, 0.656, 0.622], ["B", 0.2284, 0.7987, 0.5294], ["B", 0.4282, 0.8503, 0.4597], ["O", 0.7594, 0.7169, 0.4642], ["B", 0.7723, 0.871, 0.7523], ["O", 0.4941, 0.9345, 0.4521], ["O", 0.1903, 0.9504, 0.6705], ["O", 0.7954, 0.9619, 0.9667], ["B", 0.3065, 0.7474, 0.7754], ["B", 0.4042, 0.6288, 0.8211], ["O", 0.3367, 0.5365, 0.5726], ["O", 0.6122, 0.0549, 0.8649], ["O", 0.9219, 0.4631, 0.9267], ["B", 0.0826, 0.243, 0.5172], ["O", 0.3358, 0.8106, 0.5362], ["O", 0.0412, 0.5372, 0.5105], ["B", 0.6659, 0.1325, 0.8434], ["B", 0.8984, 0.3644, 0.9419], ["B", 0.2198, 0.9287, 0.767], ["B", 0.5798, 0.2979, 0.5241], ["O", 0.4774, 0.7572, 0.956], ["O", 0.3986, 0.1557, 0.5627], ["B", 0.3704, 0.2806, 0.7062], ["B", 0.8384, 0.9768, 0.934], ["O", 0.661, 0.5697, 0.4903], ["O", 0.4341, 0.3205, 0.8976], ["B", 0.7855, 0.294, 0.6573], ["O", 0.6234, 0.5312, 0.7731], ["O", 0.5587, 0.7941, 0.6872], ["B", 0.9468, 0.6046, 0.6327], ["O", 0.6102, 0.0405, 0.5941], ["B", 0.5422, 0.0699, 0.8907], ["O", 0.4223, 0.0257, 0.6091], ["O", 0.4706, 0.2971, 0.5259], ["O", 0.7674, 0.0185, 0.5566], ["O", 0.6772, 0.4848, 0.6962], ["B", 0.1352, 0.9499, 0.6392], ["O", 0.6474, 0.2256, 0.5393], ["O", 0.8934, 0.0918, 0.6882], ["O", 0.88, 0.0756, 0.9219], ["B", 0.1611, 0.8456, 0.8645], ["O", 0.6342, 0.887, 0.5561], ["O", 0.8362, 0.8909, 0.9103], ["O", 0.0081, 0.4911, 0.7018], ["B", 0.7792, 0.7953, 0.9076], ["O", 0.8766, 0.3673, 0.9789], ["O", 0.9529, 0.0501, 0.5619], ["O", 0.8085, 0.3834, 0.6365], ["O", 0.0674, 0.8457, 0.4732], ["B", 0.9987, 0.1089, 0.6986], ["B", 0.2635, 0.2281, 0.7604], ["O", 0.5553, 0.4337, 0.6491], ["O", 0.9212, 0.9411, 0.4452], ["O", 0.7779, 0.7148, 0.9331], ["B", 0.9912, 0.5091, 0.9027], ["O", 0.1845, 0.5541, 0.7142], ["B", 0.3463, 0.3415, 0.9676], ["O", 0.0905, 0.3522, 0.5104], ["O", 0.2443, 0.0686, 0.9564], ["O", 0.6512, 0.238, 0.8527], ["O", 0.1924, 0.7288, 0.5032], ["B", 0.8494, 0.0911, 0.5597], ["O", 0.9338, 0.8407, 0.6185], ["O", 0.4525, 0.3512, 0.6961], ["O", 0.476, 0.6581, 0.8469], ["O", 0.1643, 0.2107, 0.7447], ["O", 0.086, 0.1673, 0.4906], ["O", 0.8537, 0.798, 0.7587], ["B", 0.528, 0.6099, 0.558], ["B", 0.5283, 0.9981, 0.6151], ["O", 0.4745, 0.0819, 0.9142], ["O", 0.0595, 0.0256, 0.7118], ["O", 0.4893, 0.7026, 0.5446], ["B", 0.1205, 0.4997, 0.8554], ["O", 0.2794, 0.2013, 0.9117], ["O", 0.1313, 0.6118, 0.8564], ["O", 0.5735, 0.5984, 0.5912], ["O", 0.9903, 0.1642, 0.9664], ["B", 0.5103, 0.7642, 0.8512], ["O", 0.5481, 0.7607, 0.6246], ["O", 0.8425, 0.0088, 0.6335], ["B", 0.1405, 0.1712, 0.4578], ["O", 0.3341, 0.828, 0.4414], ["B", 0.0361, 0.5551, 0.4742], ["O", 0.7176, 0.7783, 0.8775], ["O", 0.7201, 0.5625, 0.9667], ["B", 0.0533, 0.0993, 0.5595], ["B", 0.1588, 0.9313, 0.5751], ["O", 0.1814, 0.904, 0.6097], ["O", 0.32, 0.4456, 0.9695], ["O", 0.3518, 0.2661, 0.7413], ["O", 0.7591, 0.9084, 0.8318], ["B", 0.9585, 0.872, 0.4699], ["O", 0.7718, 0.7981, 0.5869], ["B", 0.6789, 0.635, 0.4617], ["O", 0.4318, 0.2957, 0.6356], ["O", 0.2453, 0.6941, 0.7505], ["B", 0.3722, 0.1159, 0.596], ["B", 0.9342, 0.9468, 0.629], ["O", 0.3205, 0.3332, 0.5629], ["O", 0.2847, 0.853, 0.7836], ["O", 0.1372, 0.6187, 0.9833], ["O", 0.3334, 0.8511, 0.9235], ["O", 0.8945, 0.2692, 0.9237], ["B", 0.635, 0.3671, 0.4606], ["B", 0.2759, 0.1795, 0.83], ["O", 0.301, 0.1668, 0.6192], ["O", 0.9998, 0.4797, 0.4509], ["B", 0.7094, 0.3882, 0.7113], ["B", 0.9945, 0.4699, 0.5894], ["B", 0.6543, 0.4242, 0.775], ["B", 0.2524, 0.4997, 0.8092], ["O", 0.2176, 0.93, 0.7308], ["B", 0.3955, 0.8302, 0.9528], ["O", 0.2284, 0.2373, 0.4549], ["O", 0.0004, 0.6209, 0.903], ["O", 0.6361, 0.6267, 0.4287], ["O", 0.6149, 0.1242, 0.4261], ["O", 0.0637, 0.6578, 0.4619], ["B", 0.6053, 0.4965, 0.5096], ["O", 0.8307, 0.2005, 0.5605], ["B", 0.9216, 0.1665, 0.938], ["B", 0.1188, 0.2621, 0.716], ["B", 0.5542, 0.8316, 0.6531], ["O", 0.0318, 0.9941, 0.6376], ["B", 0.7963, 0.7682, 0.4953], ["B", 0.3287, 0.4389, 0.5673], ["O", 0.4602, 0.7814, 0.4878], ["O", 0.2714, 0.8269, 0.8646], ["B", 0.6233, 0.5079, 0.6652], ["O", 0.7202, 0.3124, 0.4496], ["O", 0.7232, 0.3455, 0.581], ["O", 0.6505, 0.4284, 0.8624], ["B", 0.4275, 0.7633, 0.5217], ["B", 0.7167, 0.8117, 0.5557], ["O", 0.4601, 0.3139, 0.9605], ["O", 0.8858, 0.6583, 0.6075], ["O", 0.7034, 0.3713, 0.7469], ["B", 0.4812, 0.3611, 0.6608], ["O", 0.3697, 0.8802, 0.9857], ["B", 0.7349, 0.2559, 0.56], ["O", 0.2283, 0.5115, 0.7738], ["B", 0.6676, 0.6151, 0.7535], ["B", 0.8104, 0.387, 0.5998], ["O", 0.3488, 0.3994, 0.4111], ["O", 0.3898, 0.6986, 0.7931], ["B", 0.074, 0.6726, 0.8812], ["B", 0.1148, 0.4681, 0.7082], ["O", 0.1432, 0.0392, 0.5667], ["B", 0.9671, 0.595, 0.6996], ["O", 0.1542, 0.855, 0.549], ["O", 0.5516, 0.9394, 0.6451], ["B", 0.692, 0.8343, 0.8473], ["O", 0.3455, 0.5348, 0.8253], ["B", 0.7314, 0.6117, 0.9347], ["B", 0.6692, 0.9853, 0.5694], ["B", 0.1538, 0.972, 0.7046], ["O", 0.3361, 0.2417, 0.8527], ["O", 0.2797, 0.2088, 0.7952], ["O", 0.6303, 0.3833, 0.5032], ["O", 0.6978, 0.5588, 0.9038], ["O", 0.9529, 0.6589, 0.7291], ["O", 0.46, 0.8288, 0.8758], ["O", 0.0644, 0.2072, 0.5513], ["B", 0.172, 0.0063, 0.8245], ["O", 0.3139, 0.2229, 0.6803], ["O", 0.0753, 0.4537, 0.5655], ["B", 0.3489, 0.2504, 0.8888], ["O", 0.154, 0.3653, 0.7083], ["B", 0.2687, 0.1707, 0.947], ["B", 0.7487, 0.9875, 0.8065], ["O", 0.5474, 0.4178, 0.4492], ["O", 0.8888, 0.8263, 0.4949], ["B", 0.6444, 0.464, 0.8969], ["O", 0.6325, 0.139, 0.9809]]}, "definitions": "The barrier for holes is the channel's valence edge less the insulator's, and that for electrons is the insulator's conduction edge less the channel's. By our own rule, the glass's valence edge passes over one filled level for every 20 anions, which in oxides usually puts it 0.2 to 0.7 eV under the highest, and with nitrogen can put it further. Its conduction edge passes over up to as many empty levels that are spread over fewer than ten atoms.", "run_times": ["r²SCAN and HSE06 on the channel's crystal in our DFT code (8 atoms): 64 s on 16 vCPUs (AMD EPYC).", "melt, quench and vibrations of the glass with PET-MAD, 6 runs (130 atoms): 1,594 to 1,760 s each on 4 vCPUs (Intel Xeon).", "r²SCAN relaxation of the glass in our DFT code, 6 runs (130 atoms): 505 to 1,236 s each on 16 vCPUs (AMD EPYC, Intel Xeon).", "levels of the glass in our DFT code, once with HSE06 and twice with dielectric-dependent PBE0, 6 runs (130 atoms): 222 to 370 s each on 16 vCPUs (AMD EPYC, Intel Xeon).", "melt and quench of the insulator on the channel with PET-MAD, 10 runs (300 atoms): 920 to 3,719 s each on 16 vCPUs (AMD EPYC, Intel Xeon).", "r²SCAN relaxation of the stack in our DFT code, 10 runs (300 atoms): 306 to 922 s each on 16 vCPUs (AMD EPYC, Intel Xeon)."]}